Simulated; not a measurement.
{"formula": "Sc4GaPSe2", "space_group": "P2/m", "property": "optical response and colour of a metal", "method": {"name": "r²SCAN", "program": "dft", "known_error": "In our tests on 21 metals, its reflectance near 633 nm missed the measured one by 4 percentage points in the median, but by 19 to 28 in copper, TiN and AuAl₂, and in an earlier test by 38 in VN."}, "notes": ["The spectrum is that of independent particles, without local fields or spin–orbit coupling. The free electrons' damping isn't calculated, but taken as 0.1 eV. The transitions between bands are smeared by 0.1 eV, and their lifetimes, which would smooth peaks and dips, are left out.", "A reflectance is a flat surface's at normal incidence, and the colour is that of its mirror reflection in daylight. They and ε are means over polarisations. The film is free-standing and has that mean ε, and the sunlight is AM1.5G. The sphere is far smaller than the wavelength, and a value for a range is a mean over photon energy.", "The lowest plasmon is taken as the first energy at which ε₁ rises through zero with an ε₂ under 2, or under 5 if that zero is sharp. The strongest peak of energy loss can lie far higher. Over 8 eV ε₁ often grazes zero, so the plasmon can be many eV wide, and another zero could have counted. Its energy hasn't been tested against measurement."], "values": {"unscreened_plasma_energy_of_free_electrons_eV": 2.6, "least_unscreened_plasma_energy_over_polarisations_eV": 2.41, "polarisation_of_plasmon_and_onset": "in the direction in which the crystal conducts best", "lowest_plasmon_eV": 17.64, "interband_onset_eV": null, "reflectance_percent": {"450 nm": 35, "550 nm": 37, "633 nm": 40, "650 nm": 40}, "permittivity_at_633_nm": {"ε1": 3.4, "ε2": 11}, "interband_ε2": {"0.5 eV": 31, "0.75 eV": 30, "1 eV": 20, "1.25 eV": 15, "1.5 eV": 13, "2 eV": 11, "3 eV": 9.1, "5 eV": 7.8}, "colour_CIELAB": {"L*": 68, "a*": 2, "b*": 4, "C*": 4}, "sunlight_absorbed_by_an_opaque_piece_percent": 56, "daylight_through_a_10_nm_film_percent": 41, "width_of_hyperbolic_range_eV": 0.0, "absorption_of_a_small_sphere_in_water_um2_per_um3": {"400 to 700 nm": 18, "700 to 1350 nm": 8.4}, "mean_interband_ε2_from_800_to_2500_nm": 22}, "structure": {"cell": {"a": 6.696, "b": 3.768, "c": 6.77, "beta": 108.61}, "sites": [["Sc", "2m", 0.2581, 0, 0.77], ["Sc", "2n", 0.2517, 0.5, 0.2414], ["Ga", "1a", 0, 0, 0], ["P", "1e", 0.5, 0.5, 0], ["Se", "1f", 0, 0.5, 0.5], ["Se", "1g", 0.5, 0, 0.5]], "relaxed_in": "r²SCAN", "starting_structure": "a calculated one from the Alexandria database"}, "ground_state": {"method": "r²SCAN", "program": "dft", "energy_above_hull_meV_per_atom": 71, "magnetic_order": "none"}, "notes_on_the_results": {"notes": ["The free electrons' plasma energy is 2.60 eV (2.8 at 27° from a, 2.5 along b and 2.4 at 46° from c). The plasmon is given for light polarised in the direction in which the crystal conducts best. That polarisation's ε₁ first rises through zero at 0.46 eV, but with an ε₂ of 30 that is too damped to count as a plasmon. The lowest zero that is sharp, or has little loss, is the plasmon at 17.64 eV.", "Up to 8 eV, the mean ε₂ of the transitions between bands has a local peak of 35 at 0.6 eV. For light polarised in the direction in which the crystal conducts best, the ε₂ of the transitions between bands is already over 1 at 0.3 eV, the lowest energy that is looked at, so no onset is given. A clear window, in which it stays under 1 just above the plasmon, is looked for only where the plasmon lies under 5 eV.", "At 633 nm, depending on the polarisation, the reflectance runs from 37 to 43%, a contrast of 6 points.", "The absorption of a small sphere of it in water has no strong, clear peak between 0.5 and 5 eV, but rises to 43 μm² per μm³ by 5 eV. The sphere's plasmon needs ε₁ near −3.5 and a small ε₂.", "From 5.48 eV to 7.87 eV, ε₁ is negative for one polarisation and positive for another, and that is the widest of several such stretches. But to count as hyperbolic it has to be larger in size than ε₂ in both, and no such range is 0.05 eV wide. Within that stretch it comes nearest at 7.05 eV, where ε is −0.65 + 4.3i along b and 0.82 + 5.7i at 5° from c."]}, "run_times": {"this_property": ["r²SCAN single point with independent-particle optics (8 atoms, 384 k-points, 192-point k-mesh for the optics, 116 bands, k·p interpolation between the k-points): 2.7 min on 4 vCPUs (Intel Xeon)."]}}